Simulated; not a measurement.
{"film": "amorphous InGaZnO₄ of low density (4.75 g/cm³)", "defect": "an oxygen vacancy", "method": "Plane-wave PAW DFT in VASP 6.6.1, with the potentials In_d, Ga_d_GW, Zn, O and H, at 450 eV, in a periodic amorphous cell of about 72 metal atoms, made self-consistent at the one k-point (¼, ¼, ¼). Each run begins with a rough one in PBEsol, which in a charged cell gives a BRMIX warning, as it starts from neutral atoms. Every run is a single point at a structure that r²SCAN relaxed in our DFT code, in a cell that a learned potential had quenched. A defect's structure is a minimum from a search about one site. It needn't be the lowest there, nor its charge the stable one. The cell has one defect for about 100 O, and a uniform background cancels any charge. Its O are matched to the perfect film's by the least movement, which also names any vacant site, and a distance from the defect is from the nearest of that site and its H. The O K edge is the absorption of X-rays by one O's 1s electron, in the dipole approximation, as the mean of three polarisations. The cell is made self-consistent, without spin, with a whole 1s electron or half of one taken from that O and from the cell, in the meta-GGA r²SCAN or LAK. With that density held, the empty levels are found at four special k-points. A line's energy is its level, plus the cost in total energy of the whole hole in the same functional, plus one constant for each method, which puts crystalline ZnO's highest peak at 537.6 eV, the median of seven published spectra, which span 1.1 eV. Lines are Gaussians, 1 eV wide at half height, and there are no vibrations or excitations of a second electron. Everything is for 528 to 548 eV. The edge is where the cross-section first reaches 0.25 Mb, the mean energy is weighted by it, and a peak is a maximum that stands out by 3% of the highest. An initial-state shift is the depth of r²SCAN's 1s level with no hole, less the mean in the perfect cell. For that, the levels of the half of the atoms that lie furthest from the defect are aligned with the perfect cell's. The O is the hydroxyl's, or at a vacancy the one within 4 Å whose level the vacancy changes most, up or down. It's compared with the O at the same site of the perfect film. A film's spectrum would be the mean over all its O. The initial-state shifts aren't corrected for the charged defect's periodic images or background. In, Ga and Zn count as bonded to O within 2.65, 2.35 and 2.5 Å, and to H within 2.45, 2.2 and 2.25, and H to O within 1.3.", "film's_making": "The film is modelled by 8 cubic, periodic and stoichiometric cells of 168 atoms, with no surface and no hydrogen of their own. A learned potential cooled each from a melt, at 10 K/ps from 1,900 to 700 K, in a swollen box that it then released, which left it less dense, with wider voids. r²SCAN relaxed the cells to zero pressure, though a cube keeps a shear stress of about 1 GPa, and aged them: it put a vacancy (neutral, and +2) or a proton at each O, or a hydride beside each metal atom, relaxed, undid that and relaxed again, and kept any form that was over 0.04 eV lower with no O–O or metal–metal bond. A wider search can still find lower ones. A sputtered or ALD film isn't made so, and its structure may differ.", "known_errors": "At three sites in r²SCAN with a whole hole, a 3×3×3 mesh in place of the four k-points changed the cross-section by 1% on average, and moved the edge and peaks by at most 0.1 eV, though a faint peak can come or go. No larger cell was tried, and no second code has repeated a spectrum.", "lab_check": "Six measured peaks of crystalline β-Ga₂O₃, In₂O₃ and Mg(OH)₂ were compared with our nearest ones. On the scale that we had fixed beforehand, from the highest peaks of ZnO and MgO, r²SCAN's with a whole hole were 1.0 eV off on average, or 30% of the peaks' spacing, which misses our bar of 15%. That matched different peaks of MgO, so after seeing the spectra we set the scale here on ZnO alone. On it the miss is 0.5 eV (15%) with a whole hole in either functional, which is no fresh test. Half a hole does as well on the oxides, but gives no separate first peak in the hydroxide. The heights weren't checked, and we found no measured spectrum of a film like these or of a defect.", "series": "O K edges: oxygen vacancies in amorphous InGaZnO₄ of low density (4.75 g/cm³)", "cell": {"name": "cell 7, site 124, from a later search", "atoms_with_no_defect": "In24 Ga24 Zn24 O96", "side_Å": 13.74, "film's_density_g/cm³": 4.75}, "charge": "+2", "metals_about_the_vacant_site_in_the_perfect_film": "In3Ga", "atoms_within_4_Å_of_the_defect_or_described_below,_by_their_numbers_in_this_cell,_xyz_in_Å": "the vacant site: 0.00 0.00 0.00; O 115: -1.49 -0.73 -0.48; O 109: 0.48 0.71 1.77; In 0: -1.45 0.43 1.28; In 1: 1.35 1.24 -1.30; Ga 40: -0.45 -1.72 -1.61; O 90: -0.46 2.36 -0.85; O 94: 0.90 -0.63 -2.32; O 143: 2.66 -0.13 -0.21; In 12: 2.06 -0.68 1.77; O 125: -2.11 -1.54 2.04; O 136: 1.23 -2.66 1.69; O 72: 2.00 2.73 0.14; O 77: 0.25 -3.27 -0.96; Zn 71: -0.68 -2.98 1.92; O 97: -3.51 0.73 0.48; Ga 37: 0.38 3.60 0.26; Zn 49: 2.72 -1.28 -2.07; In 14: -3.32 -1.59 0.21; Zn 70: 0.88 2.13 3.04; O 75: -0.40 1.67 -3.52; O 138: -1.49 -1.91 -3.11; O 155: -2.40 1.60 2.75", "about_this_form": ["The film doesn't go back once this defect is undone, so its changes include a lasting rearrangement."], "O": "atom 90", "is": "the most changed O within 4 Å", "neighbours_(and_how_many_O_each_metal_has)": "Ga at 1.86 Å (4 O), Ga at 1.87 Å (4 O), In at 2.17 Å (5 O)", "from_the_defect_Å": 2.55, "in_the_perfect_film": "Ga at 1.79 Å (4 O), Ga at 1.85 Å (4 O), In at 2.08 Å (6 O)", "moved_from_there_Å": 0.53, "initial-state_shift_in_r²SCAN_eV": 0.62, "of_which_the_change_from_the_perfect_film_eV": 0.87, "absorption_in_the_perfect_film": {"cross-section_in_Mb_at_every_0.5_eV_from_528_eV": {"r²SCAN, whole hole": "0.00 0.00 0.00 0.00 0.00 0.00 0.01 0.03 0.08 0.16 0.28 0.49 0.80 0.98 0.88 0.80 0.84 0.88 0.89 0.92 0.96 0.92 0.82 0.74 0.65 0.58 0.51 0.45 0.41 0.45 0.49 0.49 0.47 0.43 0.41 0.39 0.40 0.39 0.35 0.33 0.32", "r²SCAN, half a hole": "0.00 0.00 0.00 0.00 0.00 0.01 0.03 0.06 0.10 0.16 0.24 0.40 0.61 0.74 0.82 0.83 0.81 0.82 0.88 0.97 1.04 1.08 1.11 1.05 0.90 0.75 0.65 0.58 0.58 0.62 0.64 0.64 0.58 0.52 0.49 0.50 0.51 0.46 0.41 0.40 0.39", "LAK, whole hole": "0.00 0.00 0.00 0.00 0.00 0.00 0.01 0.04 0.09 0.17 0.31 0.52 0.85 1.00 0.86 0.79 0.84 0.85 0.81 0.82 0.89 0.86 0.77 0.70 0.62 0.55 0.47 0.42 0.42 0.45 0.48 0.48 0.46 0.43 0.40 0.40 0.41 0.39 0.34 0.32 0.32"}, "peaks_in_eV_(and_Mb)": {"r²SCAN, whole hole": "534.5 (0.98), 538.1 (0.96), 543.2 (0.50)", "r²SCAN, half a hole": "539.0 (1.11), 543.3 (0.64)", "LAK, whole hole": "534.4 (1.00), 536.3 (0.86), 538.1 (0.90), 543.2 (0.48)"}, "edge_eV": {"r²SCAN, whole hole": 532.88, "r²SCAN, half a hole": 533.03, "LAK, whole hole": 532.8}, "mean_energy_eV": {"r²SCAN, whole hole": 539.18, "r²SCAN, half a hole": 539.66, "LAK, whole hole": 539.14}}, "absorption_with_the_defect": {"cross-section_in_Mb_at_every_0.5_eV_from_528_eV": {"r²SCAN, whole hole": "0.00 0.00 0.00 0.00 0.00 0.00 0.01 0.04 0.13 0.29 0.56 0.92 1.21 1.20 1.00 0.87 0.95 0.94 0.82 0.75 0.76 0.67 0.49 0.42 0.44 0.43 0.40 0.39 0.37 0.38 0.42 0.44 0.44 0.41 0.35 0.34 0.36 0.38 0.39 0.39 0.40", "r²SCAN, half a hole": "0.00 0.00 0.00 0.00 0.00 0.00 0.02 0.07 0.15 0.29 0.49 0.71 0.93 1.14 1.19 1.04 0.98 1.03 1.04 1.06 1.06 0.88 0.67 0.61 0.58 0.54 0.53 0.48 0.46 0.49 0.52 0.54 0.51 0.44 0.41 0.41 0.42 0.44 0.43 0.42 0.45", "LAK, whole hole": "0.00 0.00 0.00 0.00 0.00 0.00 0.01 0.05 0.14 0.31 0.61 0.99 1.23 1.16 0.92 0.79 0.90 0.91 0.79 0.71 0.71 0.62 0.46 0.41 0.45 0.42 0.39 0.39 0.37 0.36 0.38 0.41 0.42 0.39 0.34 0.34 0.36 0.39 0.40 0.39 0.41"}, "peaks_in_eV_(and_Mb)": {"r²SCAN, whole hole": "534.2 (1.24), 536.2 (0.97), 543.9 (0.44)", "r²SCAN, half a hole": "534.8 (1.20), 537.8 (1.07), 543.5 (0.54)", "LAK, whole hole": "534.1 (1.24), 536.3 (0.93), 543.9 (0.42)"}, "edge_eV": {"r²SCAN, whole hole": 532.41, "r²SCAN, half a hole": 532.38, "LAK, whole hole": 532.36}, "mean_energy_eV": {"r²SCAN, whole hole": 538.6, "r²SCAN, half a hole": 538.9, "LAK, whole hole": 538.58}}, "change_from_the_perfect_film_eV": {"edge": {"r²SCAN, whole hole": -0.48, "r²SCAN, half a hole": -0.65, "LAK, whole hole": -0.44}, "mean energy": {"r²SCAN, whole hole": -0.57, "r²SCAN, half a hole": -0.76, "LAK, whole hole": -0.56}}, "run_times": ["r²SCAN ground state, with core levels and field gradients, in VASP, 2 runs (167 to 168 atoms): 860 to 931 s each on 16 vCPUs (AMD EPYC).", "r²SCAN single point with a core hole, and its absorption at that density, in VASP, 2 runs (167 to 168 atoms): 2,715 to 2,926 s each on 16 vCPUs (AMD EPYC).", "r²SCAN single point with half a core hole, and its absorption at that density, in VASP, 2 runs (167 to 168 atoms): 2,878 to 2,933 s each on 16 vCPUs (AMD EPYC).", "LAK single point with a core hole, and its absorption at that density, in VASP, 2 runs (167 to 168 atoms): 3,206 to 3,288 s each on 16 vCPUs (Intel Xeon).", "LAK ground state, with core levels and field gradients, in VASP, 2 runs (167 to 168 atoms): 1,055 to 1,372 s each on 16 vCPUs (AMD EPYC, Intel Xeon)."]}